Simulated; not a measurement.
{"formula": "MnSc3O7", "space_group": "P2_1", "property": "altermagnetism and spin splitting", "method": {"name": "r²SCAN+U (U = 1.7 eV on Mn)", "program": "dft", "known_error": "Its classing of a given order agreed with a second analysis for all 137 antiferromagnets in our tests, so it is as sure as the calculated order and structure."}, "notes": ["These values belong to the calculated collinear order, which may well not be the real one, and another order would have others.", "The remaining notes are on the crystal's structure and ground state.", "In our tests on oxides, the gap in r²SCAN with a U missed measured ones by 0.5 eV on average, and was about as often too wide as too narrow.", "r²SCAN+U can choose the wrong magnetic order, or give one to a crystal that really has none."], "caution": "The crystal's structure or ground state is in some doubt; see the notes after the results.", "structure": {"cell": {"a": 5.952, "b": 6.881, "c": 6.101, "beta": 110.21}, "sites": [["Mn", "2a", 0.0017, 0, 0.4949], ["Sc", "2a", 0.0029, 0.2623, 0.9621], ["Sc", "2a", 0.4576, 0.7422, 0.5143], ["Sc", "2a", 0.4694, 0.0131, 0.9521], ["O", "2a", 0.0751, 0.7507, 0.4231], ["O", "2a", 0.0813, 0.9719, 0.8251], ["O", "2a", 0.0973, 0.542, 0.8365], ["O", "2a", 0.3127, 0.4504, 0.5408], ["O", "2a", 0.3323, 0.0326, 0.5782], ["O", "2a", 0.3745, 0.2487, 0.1307], ["O", "2a", 0.3832, 0.7866, 0.1568]], "relaxed_in": "r²SCAN+U (U = 1.7 eV on Mn)", "starting_structure": "a calculated one from the Alexandria database"}, "values": {"is_altermagnet": false, "largest_spin_moment_within_a_sphere_μB": 2.55}, "ground_state": {"method": "r²SCAN+U", "program": "dft", "energy_above_hull_meV_per_atom": 97, "magnetic_order": "antiferromagnetic"}, "notes_on_the_results": {"notes": ["In the calculated order, spins are parallel out to 3.44 Å, and opposed in all of the Mn–Mn pairs at 5.95 Å and in none at 6.10 Å. The real crystal's pattern can be another.", "It isn't an altermagnet, since a translation takes one spin's atoms to the other's, which makes the two spins' bands the same at every k-point. None of the orders that were searched is one.", "The remaining notes are on the crystal's structure and ground state.", "The crystal's relaxation began in space group C222_1 with 22 atoms in the primitive cell, and didn't keep that symmetry.", "Against the structure on which the magnetic orders were first compared, the lowest one's relaxation strains the crystal by up to 1.8% and shifts atoms by up to 0.26 Å."]}}